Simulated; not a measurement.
{"formula": "Ag2InAlTe4", "space_group": "I-4", "property": "second-order optical susceptibility", "method": {"name": "r²SCAN perturbation theory to third order, for the electrons at low frequency with the ions held, on the structure from r²SCAN+rVV10", "program": "The DFT code, with our own scripts for the figures over directions", "known_error": "In our tests on CdTe, ZnGeP₂, GaAs and ZnO, whose gaps in r²SCAN are under 1.5 eV, the largest entries were 1.2, 1.2, 1.35 and 3.2 times those measured with infrared light (ZnO's by Zu et al., arXiv:2304.14532), and a smaller entry was far rougher."}, "notes": ["The response has local fields but no excitons, and keeps r²SCAN's own gap, which is about 1.1 eV on its k-mesh, though a mesh can miss the band edges.", "d is half of χ⁽²⁾, in Voigt's notation with x, y and z along a, b and c. Symmetry, and Kleinman's at low frequency, gives the entries that aren't listed, and all change sign in the inverted crystal.", "A powder's d is Kurtz and Perry's root mean square over orientations, which ignores phase matching. The largest d is a size, without its sign.", "The values leave out spin–orbit coupling.", "The remaining notes are on the crystal's structure and ground state.", "r²SCAN+rVV10 puts Cu's and Ag's filled d levels too high, so such a compound's gap is typically 0.6 to 1.1 eV too narrow, and can close.", "With spin–orbit coupling a gap in r²SCAN+rVV10 is usually too narrow, so it needn't be nearer the real one than the gap without."], "structure": {"cell": {"a": 6.412, "c": 12.382}, "sites": [["Ag", "2a", 0, 0, 0], ["Ag", "2c", 0, 0.5, 0.25], ["In", "2b", 0, 0, 0.5], ["Al", "2d", 0, 0.5, 0.75], ["Te", "8g", 0.2373, 0.2584, 0.8693]], "relaxed_in": "r²SCAN+rVV10", "starting_structure": "a calculated one, made by putting other elements into a structure from the Materials Project or the Crystallography Open Database and relaxing it with the learned potential PET-OMat"}, "values": {"powder_d_pm_per_V": 82.1, "largest_d_with_pump_and_harmonic_polarised_alike_pm_per_V": 112, "light_polarised_for_that_d": "at θ = 55° from z and φ = 38° from x", "d_pm_per_V": {"d14": -93.9, "d31": -24.6}, "refractive_indices_for_light_polarised": {"across c": 2.924, "along c": 2.925}, "miller_ratio_pm_per_V": 0.19}, "ground_state": {"method": "r²SCAN+rVV10", "program": "dft", "energy_above_hull_meV_per_atom": 0, "magnetic_order": "none"}, "notes_on_the_results": {"notes": ["Miller's ratio is the powder's d over the cube of the mean linear susceptibility. The run bounds its own numerical error at 4.04 pm/V in an entry of d."]}, "run_times": {"this_property": ["r²SCAN DFPT Raman tensors and χ⁽²⁾ with their ground state (8 atoms, 4×4×4 k-mesh, 640-point k-mesh for the field's response in a reduced basis): 1.8 h on 16 vCPUs (Intel Xeon)."]}}